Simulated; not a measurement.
{"formula": "K2AcRhO5", "space_group": "Immm", "property": "magnetic ground state among collinear orders", "method": {"name": "r²SCAN", "program": "dft", "known_error": "On oxides and halides that come out as metals without a U in our tests, it told rightly whether a magnet has a net moment or is an antiferromagnet in 25 of 44, and gave moments to 32 of 38 that have no magnetic order."}, "notes": ["The moments are spins alone, and a site's is that within a sphere whose radius is about 0.4 of its atom's shortest bond. That holds only a third to three quarters of a 4d or 5d ion's spin.", "A label such as O1 counts that element's sites, in the structure's order.", "The values with spin–orbit coupling rest on a further run, with no atom moved and the spins started along c. All the others leave it out.", "Without a U, r²SCAN can turn an insulating oxide or halide with moments into a metal.", "The magnetic orders were compared without spin–orbit coupling, which is strong on Rh, and can change which is lowest.", "r²SCAN can give a metal moments that are too large, or that the real one lacks, and can choose the wrong order."], "caution": "Some of these results are doubtful; see the notes after them.", "values": {"magnetic_order": "antiferromagnetic", "kind_of_order_is_decided_in_this_method": true, "net_moment_μB_per_formula_unit": 0.0, "site_moments_μB": {"Rh": [0.89, -0.89], "O1": [0.25, -0.25], "O2": [0.1, -0.1]}, "with_spin_orbit": {"sizes_of_spin_moments_μB": {"Rh": 0.88, "O": {"from": 0.1, "to": 0.25}}}, "without_it_on_the_same_k_points": {"sizes_of_spin_moments_μB": {"Rh": 0.89, "O": {"from": 0.1, "to": 0.26}}}, "list_of_orders": [{"order": "the ground state's order (spins opposed in none of the Rh–Rh pairs at 3.79 Å, all at 5.71 Å and half at 7.25 Å)", "energy_meV_per_magnetic_atom": -9.9}, {"order": "spins opposed in none of the Rh–Rh pairs at 3.79 Å, none at 5.71 Å and all at 7.25 Å", "energy_meV_per_magnetic_atom": -0.3}, {"order": "parallel spins", "energy_meV_per_magnetic_atom": 0}, {"order": "spins opposed in all of the Rh–Rh pairs at 3.79 Å, none at 5.71 Å and half at 7.25 Å (0.6 μB on Rh)", "energy_meV_per_magnetic_atom": 87}]}, "structure": {"cell": {"a": 3.8, "b": 5.697, "c": 12.761}, "sites": [["K", "4i", 0, 0, 0.2141], ["Rh", "2b", 0, 0.5, 0.5], ["Ac", "2d", 0.5, 0, 0.5], ["O", "2a", 0, 0, 0], ["O", "8l", 0, 0.245, 0.395]], "relaxed_in": "r²SCAN", "starting_structure": "a calculated one from the Alexandria database"}, "ground_state": {"method": "r²SCAN", "program": "dft", "energy_above_hull_meV_per_atom": 18}, "notes_on_the_results": {"notes": ["By their coarse meshes of k-points, the list's energies can be several meV off.", "Spins are parallel out to 3.80 Å, and opposed in all of the Rh–Rh pairs at 5.70 Å and in all at 6.85 Å. The spins form alternating (011) layers, 5.2 Å apart. The pairs that O bridges at over 140° are Rh–O–Rh at 3.80 Å (180°), all parallel.", "This is the lowest state found from six collinear starts. The list's distances and energies, per Rh, are from rougher runs with fewer k-points, on the structure relaxed from parallel spins. With the two compared states relaxed and with the full k-points, this state lies 4.7 meV per Rh below parallel spins. The list leaves out further states, from +97 up."]}}